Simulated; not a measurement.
{"formula": "CaSn4Te5", "space_group": "Immm", "property": "large polarons", "method": {"name": "r²SCAN+rVV10, by Fröhlich's model and Feynman's solution of it, from the band masses, the Born charges and the vibrations at Γ, with the response to a field in r²SCAN", "program": "dft", "known_error": "In our tests on six simple semiconductors and halides, the electrons' coupling lay within 20% of the value that follows from measurements in five (listed by Devreese, arXiv:cond-mat/0004497) and was half of it in CuCl (whose measured phonon we took from memory), and holes, edges of d or f bands and compounds of Pb, Bi or Po weren't tested."}, "notes": ["Spin–orbit coupling is left out. Where an edge is made of the levels of Sn or Te, other than s levels, it can change that carrier's mass severalfold, and the other values change with the mass.", "Masses are in electron masses, at the polar phonons' energy from each band edge, and α is the Fröhlich coupling. The model leaves out short-range forces, which can trap a carrier whatever its α.", "Here k is in the reciprocal vectors of the cell that is given.", "The remaining notes are on the crystal's structure and ground state.", "The ground state's two gaps alone don't show whether spin–orbit coupling has inverted the bands.", "With spin–orbit coupling a gap in r²SCAN+rVV10 is usually too narrow, unless the bands are inverted, so it needn't be nearer the real one than the gap without."], "caution": "Some of these results are doubtful; see the notes after them.", "structure": {"cell": {"a": 4.485, "b": 6.333, "c": 22.481}, "sites": [["Ca", "2a", 0, 0, 0], ["Sn", "4i", 0, 0, 0.2009], ["Sn", "4i", 0, 0, 0.3999], ["Te", "2d", 0.5, 0, 0.5], ["Te", "4j", 0.5, 0, 0.1003], ["Te", "4j", 0.5, 0, 0.3005]], "relaxed_in": "r²SCAN+rVV10", "starting_structure": "a calculated one from the Alexandria database"}, "values": {"electron_frohlich_coupling": null, "electron_polaron_binding_meV": null, "electron_polaron_mass_m_e": null, "hole_frohlich_coupling": 0.279, "hole_polaron_binding_meV": 4.0, "hole_polaron_mass_m_e": 0.074, "mean_longitudinal_polar_phonon_meV": 14}, "ground_state": {"method": "r²SCAN+rVV10", "program": "dft", "energy_above_hull_meV_per_atom": 19, "magnetic_order": "none"}, "notes_on_the_results": {"notes": ["ε∞ is 30.34 and ε₀ is too large to be sure of, and 1/ε∞ − 1/ε₀, as a mean over directions, is 0.0321. The longitudinal polar modes that screen most lie between 14 and 20 meV.", "Electrons, at the zone-boundary point k = (0.5, 0.5, 0): the conductivity mass is 0.12, and α uses ⟨√m⟩² = 0.19. Summed over the polar modes, α is 0.45, and with a mean phonon of 14 meV the length √(ħ/2mω) is 37.6 Å. The polaron is bound by 6.5 meV, and its mass is 0.13. With the band's anisotropy, the coupling is taken to add to the polaron's mass as α = 0.67 would in a round band. By direction and band, the masses run from about 0.044 to 0.76 or more, so one mass stands for them only roughly. None of these numbers for the electrons counts as a value, since in r²SCAN+rVV10 another valley at a point near k = (0, 0.46, 0.06), or a flat stretch of the band, lies within 0.05 eV of their edge, and the model leaves that out.", "Holes, at a point near k = (0, 0.45, 0): the conductivity mass is 0.071, and α uses ⟨√m⟩² = 0.075. Summed over the polar modes, α is 0.28, and with a mean phonon of 14 meV the length √(ħ/2mω) is 59.5 Å. The polaron is bound by 4.0 meV, and its mass is 0.074. By direction and band, the masses run from about 0.048 to 0.16 or more, so one mass stands for them only roughly.", "The lowest vibration at Γ, at 12 cm⁻¹, is too near zero to tell whether the crystal would distort.", "With so narrow a calculated gap, ε∞ and a light band's mass can be far off, and the polarons' values with them.", "Spin–orbit coupling may invert the bands, and these values, which leave it out, could then be far off.", "The remaining notes are on the crystal's structure and ground state.", "In r²SCAN+rVV10, a gap as narrow as this crystal's is often half the real one, or less."]}, "run_times": {"this_property": ["r²SCAN+rVV10 finite-difference Γ-point phonons with their ground state, 2 runs (10 atoms): 2.4 min (120 k-points) and 6.5 min (480 k-points) on 16 vCPUs (Intel Xeon).", "r²SCAN DFPT permittivity and Born charges with their ground state (10 atoms, 120 k-points, 540-point k-mesh for the density and further k-points of its own for the field's response): 3.8 min on 16 vCPUs (AMD EPYC).", "r²SCAN+rVV10 single point with band energies, 2 runs (10 atoms, 80 k-points): 13 s (bands at 91 k-points) and 13 s (bands at 99 k-points) on 16 vCPUs.", "r²SCAN+rVV10 single point with band energies, 5 runs (10 atoms, 80 k-points): from 17 s (bands at 1 k-point) to 26 s (bands at 17 k-points) on 4 vCPUs (Intel Xeon), summing to 2.0 min.", "Together these used 3.6 vCPU-hours."]}}